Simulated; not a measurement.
{"material": "amorphous SiO₂/largely crystalline HfO₂ with an oxide layer of 50% Cs and 50% Sc", "family": "dipole layers between amorphous silica and largely crystalline hafnia", "design": {"dopant": "Cs", "codopant": "Sc", "share": 50}, "added_cations_1e14_per_cm2": {"Cs": 3.63, "Sc": 3.63}, "method": "Learned potentials made this structure. NEP89 quenched the two films, and PET-MAD relaxed them, and then, with every mass set to 25 u, melted the middle of the stack at 5000 K, held it at 3200 K for 4.5 ps, cooled it to 1400 K in 9 ps and then to 100 K, and relaxed it. r²SCAN at 500 eV (PAW, Γ point, dipole correction) then relaxed it for up to 12 steps, towards 0.12 eV/Å. Atoms tagged 0 stayed where the potentials put them, and those tagged 2 moved as one body. The undoped stacks' and crystalline oxides' values were calculated beforehand in the DFT code, with the same PAW files. A threshold shift is the vacuum step of a blank, which is the same stack with a layer of HfO₂, less this stack's.", "check_against_measurements": "This method missed its check: for six elements, differences between mean shifts were 0.32 V off, where 0.25 was allowed and predicting no change gives 0.44. That supports a large change's direction, and not its size. The other quantities are unchecked. No measured shift was compared for Cs. Measured with Sc alone, in other stacks: −0.05 V for a whole film of its oxide, with fixed charge taken out (Adachi et al., ECS Transactions 11(4), 157, 2007).", "limits": "There is no silicon channel, gate metal or fixed charge, and the layer was put at the interface by hand. The potentials have no explicit long-range electrostatics. PET-MAD's energies favour large dipoles more than r²SCAN's do, so it probably exaggerates differences between layers. The slab's free faces can set its gap. The melt's height is fixed by an assumed volume for each oxide, which the added thickness mostly repeats.", "note": "This is one small glass. Its step scatters from glass to glass by 0.6 to 1.2 V, depending on the layer, so only the mean of many is a prediction. A state's shares are as the DFT code divides it among the atoms, and another division would give other shares.", "zero_of_the_shifts": "The blank only adds HfO₂ to HfO₂, which should shift nothing, yet its vacuum step lies 0.26 ± 0.05 V from that of the stack with no layer, for an unknown cause. So the zero of these shifts is unsure by about that much, and those from the blank were mostly more negative than the measured ones.", "threshold_shift_of_all_cells_V": {"mean": -1.004, "standard_error": 0.094, "cells": 127, "mean_from_the_stack_with_no_layer": -0.738}, "r2SCAN": {"vacuum_step_hafnia_less_silica_eV": -0.46, "slab_gap_eV": 3.981, "highest_filled_state_shares": {"Si": 0.0, "O": 0.95, "Hf": 0.05, "Sc": 0.0, "Cs": 0.0}, "lowest_empty_state_shares": {"Si": 0.03, "O": 0.38, "Hf": 0.09, "Sc": 0.44, "Cs": 0.06}, "threshold_shift_V": -1.013, "largest_force_left_eV_per_angstrom": 0.062, "dopants": {"Cs": {"effective_coordination_number": 7.15, "oxygen_bond_angstrom": 3.149, "share_of_its_oxygens_on_Si": 0.45, "share_of_its_oxygens_on_Hf": 0.55}, "Sc": {"effective_coordination_number": 3.9, "oxygen_bond_angstrom": 2.021, "share_of_its_oxygens_on_Si": 0.54, "share_of_its_oxygens_on_Hf": 0.38}}, "Si_O_Si_bridges": 43, "oxygens_on_one_Si": 10, "O_O_bonds": 0}, "structure_from_the_learned_potentials": {"cell_angstrom": [10.5, 10.5, 30.0], "elements": "Si Si O O O O O Si O O Si O O O Si O O O Si O O Si Si O O O O Si O O O O Si O Si O Si O Si O O O O O Si O Si Si Si O O Si Si O O O O O O Si O O O O O Si O Si Si O Si O O O O Hf O Hf Hf Hf O O O O O O Hf Hf Hf O O O Hf Hf Hf O O O O O Hf O O O O Hf Hf O O Hf O Hf O O O Hf Hf O O O Hf Hf O O Hf O Hf Hf O Hf O Hf O O O O O O O O O O O O O O O O O Sc Cs Sc Cs O Sc Cs O Cs O Sc", "tags": "0001110101000000110010010001101100011110110111111000000001011011000101102221221221121121121221121121222211112222121212121211112221221111111122221111111111111111", "positions_angstrom": [[7.484, 8.54, 6.412], [7.099, 0.85, 6.4], [1.597, 6.34, 6.069], [0.367, 9.731, 11.686], [6.21, 2.618, 10.999], [2.14, 1.646, 15.27], [4.735, 9.194, 9.078], [2.426, 7.31, 11.452], [6.748, 2.186, 5.534], [7.183, 9.972, 15.772], [2.865, 2.581, 6.537], [6.34, 3.605, 7.644], [8.898, 7.745, 6.458], [1.711, 3.65, 6.1], [1.023, 4.974, 6.711], [5.766, 0.5, 7.3], [10.426, 1.613, 13.741], [9.733, 2.781, 11.573], [5.43, 6.338, 6.175], [4.28, 2.982, 5.896], [5.412, 0.752, 12.45], [6.027, 9.98, 8.55], [9.657, 0.68, 8.23], [10.093, 4.625, 10.028], [5.428, 6.012, 7.79], [2.886, 7.628, 8.026], [1.308, 4.886, 8.313], [3.742, 2.074, 15.936], [1.214, 6.512, 10.682], [9.919, 5.189, 6.519], [6.434, 0.259, 9.923], [2.013, 3.308, 13.19], [6.574, 5.019, 8.427], [10.076, 2.051, 9.025], [5.82, 3.424, 6.103], [1.634, 2.798, 10.359], [5.473, 1.146, 10.894], [4.458, 2.96, 14.754], [5.436, 4.068, 10.968], [6.456, 7.503, 5.746], [3.975, 1.344, 10.266], [2.037, 8.169, 12.783], [7.07, 8.876, 7.96], [5.326, 4.306, 12.579], [9.179, 1.711, 12.627], [6.378, 5.004, 10.039], [1.586, 1.856, 13.669], [1.325, 9.623, 12.976], [9.365, 9.62, 11.023], [3.097, 2.569, 8.136], [2.08, 8.963, 5.94], [1.762, 10.338, 6.77], [2.645, 7.499, 6.422], [8.332, 1.097, 7.42], [2.472, 10.2, 8.214], [7.482, 9.965, 5.6], [10.321, 6.966, 8.47], [2.818, 8.527, 10.452], [4.007, 6.961, 5.732], [0.521, 5.817, 9.408], [0.816, 9.552, 14.519], [2.395, 1.121, 6.016], [9.466, 10.092, 9.425], [3.993, 3.916, 10.249], [0.201, 0.15, 7.1], [9.241, 6.435, 7.348], [7.943, 5.784, 8.04], [0.03, 3.052, 10.19], [3.154, 8.936, 8.948], [3.474, 6.207, 11.925], [3.118, 2.637, 9.735], [5.884, 4.93, 5.448], [5.636, 4.19, 22.536], [5.638, 7.691, 22.529], [8.164, 0.697, 22.73], [0.682, 7.606, 20.39], [8.161, 7.695, 22.727], [4.38, 0.69, 24.113], [9.194, 6.714, 18.104], [9.629, 4.193, 24.125], [2.91, 7.687, 22.72], [2.207, 7.49, 19.031], [3.892, 3.776, 19.955], [0.389, 0.703, 22.532], [2.572, 6.068, 14.671], [1.689, 5.805, 20.913], [4.381, 4.188, 24.119], [5.818, 0.691, 20.329], [2.654, 2.344, 19.155], [5.669, 2.442, 24.493], [9.96, 0.484, 16.666], [0.385, 4.19, 22.542], [9.63, 7.694, 24.114], [7.956, 3.282, 17.99], [2.966, 5.546, 19.236], [3.23, 2.436, 24.548], [4.911, 9.056, 18.853], [6.711, 0.935, 18.588], [0.421, 9.445, 24.476], [7.939, 2.139, 13.584], [1.798, 9.441, 23.009], [0.387, 7.689, 22.532], [2.914, 0.693, 22.723], [3.231, 9.438, 24.534], [10.064, 8.354, 19.005], [0.219, 4.097, 20.386], [5.766, 4.37, 20.408], [6.306, 4.087, 18.562], [8.48, 5.948, 24.547], [9.633, 0.694, 24.117], [5.64, 0.7, 22.534], [1.794, 2.44, 23.022], [4.724, 6.252, 19.896], [5.669, 9.441, 24.481], [1.485, 2.493, 20.838], [7.046, 5.943, 23.018], [1.252, 0.001, 16.297], [8.161, 4.194, 22.739], [3.881, 0.791, 19.841], [3.231, 5.943, 24.545], [6.196, 7.66, 20.035], [7.048, 9.445, 23.017], [3.24, 5.828, 17.318], [0.111, 6.815, 16.635], [2.019, 6.978, 16.349], [7.58, 2.348, 16.307], [4.378, 7.688, 24.108], [1.793, 5.938, 23.021], [8.482, 9.444, 24.545], [2.904, 9.478, 19.011], [0.42, 5.945, 24.493], [7.045, 2.444, 23.024], [6.793, 9.466, 20.864], [8.673, 0.382, 11.884], [9.261, 3.136, 19.512], [6.584, 2.478, 20.89], [7.003, 5.95, 20.906], [8.588, 4.973, 17.273], [1.812, 9.328, 20.757], [3.417, 2.812, 17.298], [8.482, 2.443, 24.552], [5.669, 5.942, 24.485], [0.421, 2.44, 24.496], [2.91, 4.189, 22.736], [2.185, 0.544, 12.905], [7.331, 7.466, 18.451], [1.867, 0.59, 18.219], [4.439, 0.653, 16.189], [1.499, 4.093, 18.825], [8.45, 0.888, 15.461], [5.975, 8.188, 12.043], [3.321, 4.81, 13.412], [9.564, 0.388, 19.953], [8.667, 8.256, 11.316], [5.931, 10.283, 17.183], [9.887, 6.111, 13.284], [2.413, 8.92, 16.89], [5.863, 5.757, 16.189], [9.903, 5.935, 19.81], [5.932, 2.4, 13.423]]}, "structure_after_r2SCAN": {"cell_angstrom": [10.5, 10.5, 30.0], "elements": "Si Si O O O O O Si O O Si O O O Si O O O Si O O Si Si O O O O Si O O O O Si O Si O Si O Si O O O O O Si O Si Si Si O O Si Si O O O O O O Si O O O O O Si O Si Si O Si O O O O Hf O Hf Hf Hf O O O O O O Hf Hf Hf O O O Hf Hf Hf O O O O O Hf O O O O Hf Hf O O Hf O Hf O O O Hf Hf O O O Hf Hf O O Hf O Hf Hf O Hf O Hf O O O O O O O O O O O O O O O O O Sc Cs Sc Cs O Sc Cs O Cs O Sc", "tags": "0001110101000000110010010001101100011110110111111000000001011011000101102221221221121121121221121121222211112222121212121211112221221111111122221111111111111111", "positions_angstrom": [[7.484, 8.54, 6.412], [7.099, 0.85, 6.4], [1.597, 6.34, 6.069], [0.246, 9.321, 11.451], [6.257, 2.629, 10.698], [1.904, 1.443, 15.051], [4.735, 9.194, 9.078], [2.467, 7.26, 11.442], [6.748, 2.186, 5.534], [6.871, 9.555, 15.349], [2.865, 2.581, 6.537], [6.34, 3.605, 7.644], [8.898, 7.745, 6.458], [1.711, 3.65, 6.1], [1.023, 4.974, 6.711], [5.766, 0.5, 7.3], [10.322, 1.535, 13.594], [9.688, 2.781, 11.482], [5.43, 6.338, 6.175], [4.28, 2.982, 5.896], [5.442, 0.89, 12.448], [6.027, 9.98, 8.55], [9.657, 0.68, 8.23], [10.082, 4.641, 9.999], [5.428, 6.012, 7.79], [2.886, 7.628, 8.026], [1.308, 4.886, 8.313], [3.467, 1.879, 15.692], [1.25, 6.459, 10.679], [9.919, 5.189, 6.519], [6.434, 0.22, 9.94], [1.927, 3.123, 12.945], [6.574, 5.019, 8.427], [10.076, 2.051, 9.025], [5.82, 3.424, 6.103], [1.63, 2.806, 10.304], [5.508, 1.198, 10.87], [4.116, 2.943, 14.636], [5.474, 4.029, 10.95], [6.456, 7.503, 5.746], [3.977, 1.335, 10.269], [2.053, 8.114, 12.77], [7.07, 8.876, 7.96], [5.362, 4.171, 12.575], [9.118, 1.678, 12.474], [6.364, 5.046, 10.039], [1.448, 1.709, 13.445], [1.133, 9.45, 12.777], [9.22, 9.492, 10.883], [3.097, 2.569, 8.136], [2.08, 8.963, 5.94], [1.762, 10.338, 6.77], [2.645, 7.499, 6.422], [8.332, 1.097, 7.42], [2.472, 10.2, 8.214], [7.482, 9.965, 5.6], [10.321, 6.966, 8.47], [2.816, 8.503, 10.448], [4.007, 6.961, 5.732], [0.532, 5.82, 9.399], [0.374, 9.424, 14.209], [2.395, 1.121, 6.016], [9.402, 10.046, 9.34], [3.98, 3.914, 10.297], [0.201, 0.15, 7.1], [9.241, 6.435, 7.348], [7.943, 5.784, 8.04], [0.04, 3.074, 10.15], [3.154, 8.936, 8.948], [3.549, 6.184, 11.891], [3.136, 2.633, 9.739], [5.884, 4.93, 5.448], [5.168, 3.857, 22.061], [5.17, 7.357, 22.054], [7.696, 0.364, 22.255], [0.22, 7.269, 19.897], [7.693, 7.362, 22.252], [3.912, 0.357, 23.638], [8.729, 6.334, 17.621], [9.161, 3.859, 23.65], [2.442, 7.354, 22.245], [1.736, 7.15, 18.505], [3.446, 3.468, 19.618], [-0.079, 0.37, 22.057], [2.146, 5.841, 14.316], [1.222, 5.482, 20.427], [3.913, 3.855, 23.644], [5.419, 0.368, 19.877], [2.247, 2.001, 18.848], [5.201, 2.109, 24.018], [9.483, 0.432, 16.319], [-0.083, 3.857, 22.067], [9.162, 7.36, 23.639], [7.452, 2.86, 17.436], [2.518, 5.192, 18.794], [2.762, 2.103, 24.073], [4.488, 8.729, 18.327], [6.352, 0.644, 18.122], [-0.047, 9.112, 24.001], [7.873, 2.102, 13.37], [1.33, 9.108, 22.534], [-0.081, 7.356, 22.056], [2.446, 0.36, 22.248], [2.763, 9.105, 24.059], [9.576, 7.994, 18.516], [-0.272, 3.746, 19.895], [5.343, 4.034, 19.939], [5.86, 3.69, 18.081], [8.012, 5.615, 24.072], [9.165, 0.361, 23.642], [5.172, 0.367, 22.059], [1.326, 2.107, 22.547], [4.306, 5.917, 19.354], [5.201, 9.108, 24.006], [0.973, 2.148, 20.408], [6.578, 5.61, 22.543], [0.788, -0.132, 15.971], [7.693, 3.86, 22.264], [3.483, 0.421, 19.432], [2.763, 5.61, 24.07], [5.757, 7.316, 19.566], [6.58, 9.112, 22.542], [2.77, 5.474, 16.875], [-0.343, 6.471, 16.174], [1.568, 6.718, 15.992], [6.842, 1.972, 15.653], [3.91, 7.354, 23.633], [1.325, 5.604, 22.546], [8.014, 9.111, 24.07], [2.477, 9.151, 18.55], [-0.048, 5.612, 24.018], [6.577, 2.111, 22.549], [6.351, 9.131, 20.377], [8.709, 0.282, 11.808], [8.776, 2.81, 18.954], [6.161, 2.151, 20.419], [6.566, 5.622, 20.422], [8.067, 4.588, 16.762], [1.37, 8.968, 20.268], [3.148, 2.487, 17.106], [8.014, 2.11, 24.077], [5.201, 5.609, 24.01], [-0.047, 2.107, 24.021], [2.442, 3.856, 22.261], [1.965, 0.372, 12.672], [6.884, 7.122, 17.975], [1.422, 0.31, 17.868], [4.209, 0.457, 15.753], [1.066, 3.719, 18.395], [8.058, 0.52, 14.995], [5.82, 8.368, 12.306], [3.184, 4.627, 13.229], [9.135, 0.06, 19.532], [8.353, 8.219, 11.124], [5.583, 9.948, 16.752], [9.487, 6.02, 12.914], [1.923, 8.714, 16.474], [5.4, 5.672, 15.883], [9.451, 5.577, 19.308], [5.886, 2.373, 13.719]]}, "run_times": ["melt and quench of 2 cells with the learned potential PET-MAD, 64 runs (160 atoms): 2,066 to 4,854 s each on 4 vCPUs (AMD EPYC, Intel Xeon).", "r²SCAN relaxation, 127 runs (160 atoms): 124 to 1,353 s each on 16 vCPUs (AMD EPYC, Intel Xeon).", "HSE06 single point, 4 runs (160 atoms): 469 to 1,361 s each on 16 vCPUs (AMD EPYC, Intel Xeon)."]}